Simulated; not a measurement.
{"formula": "ZrSi2", "space_group": "Cmcm", "property": "relaxed structure and ground state", "method": {"name": "B3LYP", "program": "dft", "in_general": "The crystal is relaxed with density functional theory in a plane-wave PAW code, using B3LYP, a hybrid functional that was fitted to molecules, with a fifth of exact exchange, with spin. DFT starts from a learned potential's guess (PET-MAD or PET-OMat) where that lies near the starting structure, and from the starting structure too where the guess goes far. A few collinear magnetic orders are tried wherever a moment survives, and the relaxation keeps the starting symmetry unless such an order lowers it. All this is at 0 K, for perfectly ordered crystals, without zero-point energy, spin–orbit coupling, a Hubbard U or long-range dispersion forces. Here r²SCAN relaxes each crystal first and searches its magnetic orders. B3LYP then relaxes it again on a coarser k-mesh, and its energy is corrected to the usual mesh by the change that r²SCAN shows between the two. In HSE06, where we tested it, that leaves an error of about 2 meV per atom in an insulator, and up to 20 in a metal. Where both functionals give a crystal no moments and a gap of over 0.15 eV, and r²SCAN shows that the coarser mesh displaces its structure, that is corrected in the same way."}, "notes": ["B3LYP began from r²SCAN's result, and ran on a coarser k-mesh. Its energy is corrected to the usual mesh by the change that r²SCAN shows between the two, which in a metal leaves it uncertain by 5 to 20 meV per atom."], "structure": {"cell": {"a": 3.724, "b": 15.143, "c": 3.68}, "sites": [["Zr", "4c", 0, 0.1076, 0.25], ["Si", "4c", 0, 0.4489, 0.25], ["Si", "4c", 0, 0.7495, 0.25]], "relaxed_in": "B3LYP", "starting_structure": "a measured one from the Crystallography Open Database", "before_relaxation": {"space_group": "Cmcm", "cell": {"a": 3.706, "b": 14.735, "c": 3.672}, "sites": [["Zr", "4c", 0, 0.1054, 0.25], ["Si", "4c", 0, 0.4478, 0.25], ["Si", "4c", 0, 0.7504, 0.25]]}}, "values": {"volume_Å3_per_atom": 17.29, "density_g_per_cm3": 4.72, "formation_energy_eV_per_atom": -0.469, "band_gap_eV": 0.0, "magnetic_order": "none"}, "measured": ["Measured at an unlisted temperature: a = 3.706 Å, b = 14.735 Å and c = 3.672 Å (Zatorska et al., Journal of Alloys and Compounds 346, 154, 2002; COD 1532424). The relaxed volume is 3.5% larger. In the measured cell, the relaxed fractional coordinates put every atom within 0.04 Å of its measured place."], "notes_on_the_results": {"notes": ["Relaxed ZrSi₂: space group Cmcm, 6 atoms in the primitive cell, 17.29 Å³ per atom, 4.72 g/cm³", "Neighbours: Zr has 10 Si (4 at 2.75, 4 at 2.84 and 2 at 3.04 Å). Si1 has 2 Si at 2.40 Å (100° apart) and 6 Zr (4 at 2.75 and 2 at 3.04 Å). Si2 has 4 Si at 2.62 Å and 4 Zr at 2.84 Å. The shortest Zr–Zr distance is 3.68 Å.", "Formation energy: −0.469 eV per atom, from hcp Zr (space group P6_3/mmc) and Si (space group Fd-3m).", "Magnetism: no moments. No lower state with moments came from a search in r²SCAN.", "r²SCAN had relaxed the crystal to 16.75 Å³ per atom.", "Band gap (B3LYP): none, so it is a metal."]}, "run_times": {"this_calculation": ["r²SCAN single point, 7 runs (6 atoms): from 4 s (189 k-points) to 20 s (896 k-points) on 4 vCPUs, summing to 86 s.", "r²SCAN relaxation (6 atoms, 384 k-points, 5 steps): 23 s on 4 vCPUs (Intel Xeon).", "r²SCAN relaxation (6 atoms, 896 k-points, 4 steps): 14 s on 16 vCPUs (Intel Xeon).", "B3LYP relaxation (6 atoms, 189 k-points, 6 steps): 3.8 min on 16 vCPUs (Intel Xeon).", "Together these used 72 vCPU-minutes."]}}